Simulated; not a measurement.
{"formula": "Mo3Al", "space_group": "Pm-3n", "property": "cell", "units": {"volume": "Å³ per atom", "a": "Å"}, "notes": ["A calculated cell leaves out zero-point and thermal expansion, unless its method names them.", "The starting structure is a calculated one from the Materials Project, with 8 atoms in the primitive cell.", "A method without structure_from relaxed the crystal itself. Its time sums all of its runs on this crystal, with any search of magnetic orders. A method with structure_from starts from that ground state, whose runs its time leaves out, and so does one with relaxed_again_from, which then relaxes the crystal by its own method. Runs on elements and free atoms, which many crystals share, are mostly left out too. Machines differ, so like runs' times can differ severalfold. K-points are counted before symmetry."], "calculated": {"learned potentials": [{"method": "MACE-MPA-0 (a learned potential that was trained on PBE), at its own relaxed structure and not DFT's", "program": "UPET 0.3.1; MACE 0.3.16; ASE 3.30", "calculation": "a look by learned potentials", "values": {"volume": 15.33}, "vCPU_hours": 0.33, "longest_run": "The learned potentials MACE-MPA-0, PET-MAD, PET-OMat and PET-OMATPES, relaxation in each (16 atoms): 44 s on 4 vCPUs (AMD EPYC)", "time_is_shared_with": ["PET-MAD", "PET-OMATPES", "PET-OMat"]}, {"method": "PET-MAD (a learned potential that was trained on r²SCAN), at its own relaxed structure and not DFT's", "program": "UPET 0.3.1; MACE 0.3.16; ASE 3.30", "calculation": "a look by learned potentials", "values": {"volume": 15.23}, "vCPU_hours": 0.33, "longest_run": "The learned potentials MACE-MPA-0, PET-MAD, PET-OMat and PET-OMATPES, relaxation in each (16 atoms): 44 s on 4 vCPUs (AMD EPYC)", "time_is_shared_with": ["PET-OMATPES", "PET-OMat", "MACE-MPA-0"]}, {"method": "PET-OMat (a learned potential that was trained on PBE), at its own relaxed structure and not DFT's", "program": "UPET 0.3.1; MACE 0.3.16; ASE 3.30", "calculation": "a look by learned potentials", "values": {"volume": 15.25}, "vCPU_hours": 0.33, "longest_run": "The learned potentials MACE-MPA-0, PET-MAD, PET-OMat and PET-OMATPES, relaxation in each (16 atoms): 44 s on 4 vCPUs (AMD EPYC)", "time_is_shared_with": ["PET-MAD", "PET-OMATPES", "MACE-MPA-0"]}, {"method": "PET-OMATPES (a learned potential that was trained on r²SCAN), at its own relaxed structure and not DFT's", "program": "UPET 0.3.1; MACE 0.3.16; ASE 3.30", "calculation": "a look by learned potentials", "values": {"volume": 15.17}, "vCPU_hours": 0.33, "longest_run": "The learned potentials MACE-MPA-0, PET-MAD, PET-OMat and PET-OMATPES, relaxation in each (16 atoms): 44 s on 4 vCPUs (AMD EPYC)", "time_is_shared_with": ["PET-MAD", "PET-OMat", "MACE-MPA-0"]}], "the local density approximation": [{"method": "LDA", "program": "our DFT code", "values": {"volume": 14.6, "a": 4.888}, "vCPU_hours": 0.076, "longest_run": "Our DFT code, LDA relaxation (8 atoms, 500 k-points, 5 steps): 13 s on 4 vCPUs (Intel Xeon)"}], "GGAs": [{"method": "AM05", "program": "VASP 6.6.1", "values": {"volume": 14.84, "a": 4.915}}, {"method": "BLYP", "program": "our DFT code", "values": {"volume": 15.87, "a": 5.026}, "vCPU_hours": 0.084, "longest_run": "Our DFT code, BLYP single point with band energies (8 atoms, 500 k-points, bands at 100 k-points): 18 s on 4 vCPUs (Intel Xeon)"}, {"method": "PBE", "program": "VASP 6.6.1", "values": {"volume": 15.33, "a": 4.969}}, {"method": "PBE", "program": "our DFT code", "values": {"volume": 15.31, "a": 4.966}, "vCPU_hours": 0.086, "longest_run": "Our DFT code, PBE relaxation (8 atoms, 500 k-points, 5 steps): 15 s on 4 vCPUs (Intel Xeon)"}, {"method": "PBEsol", "program": "our DFT code", "values": {"volume": 14.88, "a": 4.919}, "vCPU_hours": 0.074, "longest_run": "Our DFT code, PBEsol relaxation (8 atoms, 500 k-points, 5 steps): 13 s on 4 vCPUs (Intel Xeon)"}, {"method": "PBEsol", "program": "VASP 6.6.1", "values": {"volume": 14.9, "a": 4.922}}, {"method": "revPBE", "program": "our DFT code", "values": {"volume": 15.48, "a": 4.984}, "vCPU_hours": 0.077, "longest_run": "Our DFT code, revPBE single point with band energies (8 atoms, 500 k-points, bands at 100 k-points): 17 s on 4 vCPUs (Intel Xeon)"}, {"method": "RPBE", "program": "our DFT code", "values": {"volume": 15.54, "a": 4.991}, "vCPU_hours": 0.078, "longest_run": "Our DFT code, RPBE relaxation (8 atoms, 500 k-points, 5 steps): 14 s on 4 vCPUs (Intel Xeon)"}], "GGAs with dispersion forces": [{"method": "BEEF-vdW", "program": "VASP 6.6.1", "values": {"volume": 15.39, "a": 4.974}}, {"method": "optB86b-vdW", "program": "VASP 6.6.1", "values": {"volume": 15.12, "a": 4.945}}, {"method": "optB88-vdW", "program": "VASP 6.6.1", "values": {"volume": 15.32, "a": 4.967}}, {"method": "PBE+D3", "program": "our DFT code", "values": {"volume": 14.85, "a": 4.915}, "vCPU_hours": 0.08, "longest_run": "Our DFT code, PBE+D3 relaxation (8 atoms, 500 k-points, 5 steps): 15 s on 4 vCPUs (Intel Xeon)"}, {"method": "rev-vdW-DF2", "program": "VASP 6.6.1", "values": {"volume": 15.14, "a": 4.947}}, {"method": "revPBE+D3", "program": "our DFT code", "values": {"volume": 14.6, "a": 4.888}, "vCPU_hours": 0.077, "longest_run": "Our DFT code, revPBE+D3 single point with band energies (8 atoms, 500 k-points, bands at 85 k-points): 15 s on 4 vCPUs (Intel Xeon)"}, {"method": "rVV10", "program": "VASP 6.6.1", "values": {"volume": 15.64, "a": 5.001}}, {"method": "vdW-DF-cx", "program": "VASP 6.6.1", "values": {"volume": 14.98, "a": 4.93}}, {"method": "vdW-DF2", "program": "VASP 6.6.1", "values": {"volume": 16.18, "a": 5.058}}, {"method": "vdW-DF3-opt2", "program": "VASP 6.6.1", "values": {"volume": 15.09, "a": 4.943}}], "meta-GGAs": [{"method": "LAK", "program": "VASP 6.6.1", "values": {"volume": 15.64, "a": 5.001}}, {"method": "MS2", "program": "VASP 6.6.1", "values": {"volume": 15.02, "a": 4.934}}, {"method": "OFR2", "program": "VASP 6.6.1", "values": {"volume": 14.97, "a": 4.929}}, {"method": "revTPSS", "program": "VASP 6.6.1", "values": {"volume": 14.99, "a": 4.931}}, {"method": "r²SCAN", "program": "our DFT code", "values": {"volume": 15.12, "a": 4.946}, "vCPU_hours": 0.046, "longest_run": "Our DFT code, r²SCAN relaxation (8 atoms, 500 k-points, 5 steps): 7 s on 4 vCPUs (AMD EPYC)"}, {"method": "r²SCAN", "program": "VASP 6.6.1", "values": {"volume": 15.12, "a": 4.946}}, {"method": "r²SCAN", "program": "ABINIT 10.8.3", "values": {"volume": 15.19, "a": 4.954}}, {"method": "r²SCAN+D3", "program": "our DFT code", "values": {"volume": 14.92, "a": 4.923}, "vCPU_hours": 0.086, "longest_run": "Our DFT code, r²SCAN+D3 single point with band energies (8 atoms, 500 k-points, bands at 100 k-points): 16 s on 4 vCPUs (Intel Xeon)"}, {"method": "r²SCAN+D4", "program": "our DFT code", "values": {"volume": 15.01, "a": 4.934}, "vCPU_hours": 0.086, "longest_run": "Our DFT code, r²SCAN+D4 single point with band energies (8 atoms, 500 k-points, bands at 100 k-points): 16 s on 4 vCPUs (Intel Xeon)"}, {"method": "r²SCAN+rVV10", "program": "our DFT code", "values": {"volume": 15.03, "a": 4.935}, "vCPU_hours": 0.097, "longest_run": "Our DFT code, r²SCAN+rVV10 single point with band energies (8 atoms, 500 k-points, bands at 100 k-points): 19 s on 4 vCPUs (Intel Xeon)"}, {"method": "r²SCAN-L", "program": "VASP 6.6.1", "values": {"volume": 15.23, "a": 4.958}}, {"method": "SCAN", "program": "VASP 6.6.1", "values": {"volume": 15.01, "a": 4.933}}], "hybrid functionals": [{"method": "B3LYP", "program": "our DFT code", "values": {"volume": 15.33, "a": 4.969}, "vCPU_hours": 0.79, "longest_run": "Our DFT code, B3LYP relaxation (8 atoms, 5×5×5 k-mesh, 5 steps): 56 s on 16 vCPUs (AMD EPYC)"}, {"method": "HSE06", "program": "our DFT code", "values": {"volume": 14.87, "a": 4.918}, "vCPU_hours": 0.7, "longest_run": "Our DFT code, HSE06 single point (8 atoms, 5×5×5 k-mesh, spin-polarised): 50 s on 16 vCPUs (AMD EPYC)"}, {"method": "HSE06", "program": "VASP 6.6.1", "values": {"volume": 14.8, "a": 4.91}}, {"method": "HSE06+D3", "program": "our DFT code", "values": {"volume": 14.3, "a": 4.854}, "vCPU_hours": 1.1, "longest_run": "Our DFT code, HSE06+D3 relaxation (8 atoms, 5×5×5 k-mesh, 6 steps): 94 s on 16 vCPUs (Intel Xeon)"}, {"method": "HSEsol", "program": "our DFT code", "values": {"volume": 14.62, "a": 4.89}, "vCPU_hours": 0.8, "longest_run": "Our DFT code, HSEsol relaxation (8 atoms, 5×5×5 k-mesh, 5 steps): 96 s on 16 vCPUs (AMD EPYC)"}, {"method": "PBE0", "program": "our DFT code", "values": {"volume": 14.9, "a": 4.921}, "vCPU_hours": 1.1, "longest_run": "Our DFT code, PBE0 relaxation (8 atoms, 5×5×5 k-mesh, 5 steps): 90 s on 16 vCPUs (Intel Xeon)"}, {"method": "r²SCAN0", "program": "our DFT code", "values": {"volume": 14.8, "a": 4.911}, "vCPU_hours": 1.1, "longest_run": "Our DFT code, r²SCAN0 single point (8 atoms, 5×5×5 k-mesh, spin-polarised): 76 s on 16 vCPUs (AMD EPYC)"}, {"method": "r²SCANh", "program": "our DFT code", "values": {"volume": 14.98, "a": 4.93}, "vCPU_hours": 0.78, "longest_run": "Our DFT code, r²SCANh single point (8 atoms, 5×5×5 k-mesh, spin-polarised): 55 s on 16 vCPUs (AMD EPYC)"}]}, "without_a_value": [{"methods": ["PBE+U in our DFT code"], "why": "Our set-up doesn't run it: PBE+U's Hubbard U and elements' energies were fitted to oxides, and don't hold in an alloy."}]}